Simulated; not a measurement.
{"formula": "Ti6MnRh5", "space_group": "Cmmm", "property": "electric field gradients and quadrupole couplings", "method": {"name": "r²SCAN", "program": "dft", "known_error": "In our tests on 74 crystals, none a known magnet or with a U, 83 quadrupole couplings lay typically 10% from the measured ones, but small ones can be far off, and in four salts with nearly degenerate d orbitals Fe's Mössbauer splittings were mostly 1.6 to 3 times too large."}, "notes": ["The gradients are for atoms at rest. Vzz is the tensor's principal value of largest size. A coupling is the size of eQVzz/h, for the isotope's tabulated quadrupole moment Q (Stone, IAEA, INDC(NDS)-0833, 2021). A site's number counts its element's sites in the structure's order.", "The gradients are those of the magnetic state, whose order, uneven filling of the orbitals or slight distortion can give a site a gradient or an asymmetry that the structure's symmetry forbids. Where it makes a site's atoms differ, the largest is given. An NQR line leaves out the hyperfine field of that order, which would split it."], "caution": "Some of these results are doubtful; see the notes after them.", "structure": {"cell": {"a": 4.257, "b": 12.779, "c": 6.368}, "sites": [["Ti", "4k", 0, 0, 0.2396], ["Ti", "8n", 0, 0.3371, 0.2461], ["Mn", "2b", 0.5, 0, 0], ["Rh", "2c", 0.5, 0, 0.5], ["Rh", "4i", 0, 0.1679, 0], ["Rh", "4j", 0, 0.1668, 0.5]], "relaxed_in": "r²SCAN", "starting_structure": "a calculated one from the Alexandria database"}, "values": {"sites": {"Ti1": {"Vzz_1e21_V_per_m2": -0.39, "asymmetry": 0.81, "isotope": "49Ti", "quadrupole_coupling_size_MHz": 2.33, "highest_NQR_line_MHz": 0.465}, "Ti2": {"Vzz_1e21_V_per_m2": -0.41, "asymmetry": 0.73, "isotope": "49Ti", "quadrupole_coupling_size_MHz": 2.48, "highest_NQR_line_MHz": 0.5}, "Mn": {"Vzz_1e21_V_per_m2": 0.97, "asymmetry": 0.47, "Vzz_axis": "along c", "isotope": "55Mn", "quadrupole_coupling_size_MHz": 7.72, "highest_NQR_line_MHz": 2.23}, "Rh1": {"Vzz_1e21_V_per_m2": 1.55, "asymmetry": 0.68}, "Rh2": {"Vzz_1e21_V_per_m2": 2.92, "asymmetry": 0.21}, "Rh3": {"Vzz_1e21_V_per_m2": 1.49, "asymmetry": 0.64}}}, "ground_state": {"method": "r²SCAN", "program": "dft", "energy_above_hull_meV_per_atom": 38, "magnetic_order": "ferromagnetic", "kind_of_order_is_decided_in_this_method": false}, "notes_on_the_results": {"notes": ["By Löwdin's projections, Mn's d orbitals hold 6.06 electrons, and dxy + dx²−y² − (dxz + dyz)/2 − dz² is −0.02, with z along the axis of Vzz. These counts move charge from anions to cations, so they compare only between sites with like neighbours, and to about 0.03 electron. A positive imbalance makes Vzz more positive, but uneven p orbitals, which aren't counted, often outweigh it.", "At Ti1, Ti2, Rh1, Rh2 and Rh3, a coarser mesh of k-points may change the gradient by up to a quarter, or by 0.04 × 10²¹ V/m² where it is small.", "Where the asymmetry is near 1, Vzz's sign and axis say little.", "The remaining notes are on the crystal's structure and ground state.", "The magnetic order is undecided, since the lowest states are too close to rank with confidence. DFT often gives a metal weak moments that the real one lacks, so this one's may not be real."]}, "run_times": {"this_property": ["r²SCAN single point with electric field gradients, 2 runs (12 atoms, spin-polarised): 47 s (480 k-points) and 2.0 min (1,050 k-points) on 16 vCPUs (AMD EPYC).", "r²SCAN single point (12 atoms, 480 k-points, spin-polarised): 64 s on 16 vCPUs (AMD EPYC).", "Together these used 62 vCPU-minutes."]}}